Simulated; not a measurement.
{"formula": "Mg3FeSi2O8", "space_group": "Pmc2_1", "property": "lattice thermal conductivity", "of": {"temperature_K": 600}, "method": {"name": "the phonons' Boltzmann equation with three-phonon, four-phonon and isotope scattering but none by spins, and wave-like tunnelling between branches, on forces from r²SCAN+U", "program": "The DFT code, phono3py 4.13 and FourPhonon 1.3, with our own scripts for the force constants", "known_error": "In our test of r²SCAN near 300 K on 44 crystals that are bonded in three dimensions, it lay typically 13% above single crystals' measured values and 50% above polycrystals', and one in ten was off by a factor of 2. None of those was a metal or a magnet, or held hydrogen."}, "notes": ["The crystal is taken as perfectly ordered, and any mixing of its elements on one kind of site, as in a solid solution, would usually lower the conductivity, and greatly if their masses differ widely.", "The conductivity is a mean over directions, for the perfect lattice as it is at 0 K, whether or not that survives to this temperature.", "The force constants were fitted to the forces in 36 randomly displaced supercells, with Born charges found by perturbation theory with PBEsol+U, on the crystal as relaxed in that, with a U of 3.5 eV on Fe.", "The forces are those of the antiferromagnetic state that was calculated, at 0 K. Heat that the spins carry is left out, and so is their scattering of phonons. That scattering would lower the lattice's part, above all where the spins are disordered. In our test at 300 K, MnF₂, MnO and MnTe, and NiO and Fe₂O₃ with a U, came out at 0.7 to 1.4 times their measured conductivities, but Cr₂O₃ at 3.4 times.", "The strongest bonds set the cubic forces' share, which says little of a loosely held atom.", "The carriers' medians are weighted by the heat that each mode carries, and that of the free path needn't be the product of the other two. These medians follow whichever modes still carry the heat, so more scattering can raise them.", "Branches are counted from the lowest at each wavevector.", "The phonons' mesh has 189 wavevectors, and a listed mode's share of the heat is that of all its equivalent wavevectors together. The modes nearest Γ also stand for the longer waves that the mesh misses, so their shares, and those of the lowest frequencies, depend on the mesh.", "Tunnelling between branches is in the conductivity, and is left out of the shares of the heat and of the medians.", "An element's sites are numbered in the order in which the structure lists them.", "The heat capacity and the diffusivity too are the vibrations' alone.", "Wavevectors q are in the reciprocal axes of the conventional cell.", "The remaining notes are on the crystal's structure and ground state.", "In our tests on oxides, the gap in r²SCAN with a U missed measured ones by 0.5 eV on average, and was about as often too wide as too narrow.", "r²SCAN+U can choose the wrong magnetic order, or give one to a crystal that really has none."], "values": {"conductivity_W_per_m_K": 4.0, "conductivity_by_axis_W_per_m_K": {"a": 4.6, "b": 4.8, "c": 2.6}, "isotopically_pure_conductivity_W_per_m_K": 4.0, "conductivity_in_100_nm_grains_W_per_m_K": 3.4, "conductivity_by_axis_within_one_100_nm_grain_W_per_m_K": {"a": 4.0, "b": 4.0, "c": 2.2}, "frequency_below_which_heat_is_carried_in_100_nm_grains_cm-1": {"50%": 108, "90%": 331}, "percent_of_heat_by_the_lowest_three_branches_in_100_nm_grains": 59, "lattice_thermal_diffusivity_mm2_per_s": 1.1, "isochoric_heat_capacity_MJ_per_m3_K": 3.5, "heat_carriers": {"median_free_path_nm": 12, "median_speed_km_per_s": 4.3, "median_lifetime_ps": 2.7, "percent_of_heat_capacity_that_carries_half_the_heat": 0.76}, "frequency_below_which_heat_is_carried_cm-1": {"50%": 93, "90%": 260}, "percent_of_heat_by_frequency_cm-1": {"0 to 100": 55, "100 to 200": 31, "200 to 300": 5, "300 to 400": 2, "400 to 500": 1, "500 to 600": 1, "over 600": 5}, "percent_of_heat_by_branch": {"1": 19, "2": 28, "3": 17, "4": 9, "5": 5, "6": 2, "7 to 84": 19}, "modes_that_carry_the_most_heat": [{"branch": 3, "at": "q = (0, 1/9, 0)", "equivalent_wavevectors": 2, "frequency_cm-1": 72, "speed_km_per_s": 9.0, "lifetime_ps": 9.9, "percent_of_heat": 5.7}, {"branch": 2, "at": "q = (1/7, 1/9, 0)", "equivalent_wavevectors": 4, "frequency_cm-1": 58, "speed_km_per_s": 5.1, "lifetime_ps": 15, "percent_of_heat": 5.0}, {"branch": 2, "at": "q = (0, 1/9, 1/3)", "equivalent_wavevectors": 4, "frequency_cm-1": 63, "speed_km_per_s": 4.5, "lifetime_ps": 15, "percent_of_heat": 5.0}, {"branch": 3, "at": "q = (1/7, 0, 0)", "equivalent_wavevectors": 2, "frequency_cm-1": 66, "speed_km_per_s": 8.2, "lifetime_ps": 8.1, "percent_of_heat": 3.9}, {"branch": 2, "at": "q = (1/7, 1/9, 1/3)", "equivalent_wavevectors": 8, "frequency_cm-1": 74, "speed_km_per_s": 4.5, "lifetime_ps": 4.5, "percent_of_heat": 2.6}, {"branch": 4, "at": "q = (0, 0, 1/3)", "equivalent_wavevectors": 2, "frequency_cm-1": 79, "speed_km_per_s": 6.8, "lifetime_ps": 4.8, "percent_of_heat": 2.5}, {"branch": 1, "at": "q = (1/7, 1/9, 1/3)", "equivalent_wavevectors": 8, "frequency_cm-1": 67, "speed_km_per_s": 4.2, "lifetime_ps": 4.8, "percent_of_heat": 2.4}, {"branch": 3, "at": "q = (1/7, 1/9, 0)", "equivalent_wavevectors": 4, "frequency_cm-1": 93, "speed_km_per_s": 8.0, "lifetime_ps": 2.8, "percent_of_heat": 2.3}], "heat_capacity_weighted_anharmonic_linewidth_percent_of_frequency": 3.2, "cubic_forces_at_classical_thermal_displacements_percent_of_harmonic": 20, "four_phonon_percent_of_heat_carrying_phonons_scattering": 10, "tunnelling_percent_of_conductivity": 20}, "structure": {"cell": {"a": 6.029, "b": 4.757, "c": 10.269}, "sites": [["Mg", "2a", 0, 0.2418, 0], ["Mg", "4c", 0.2502, 0.2518, 0.2773], ["Fe", "2b", 0.5, 0.2691, 0.5557], ["Si", "2a", 0, 0.3212, 0.6846], ["Si", "2b", 0.5, 0.1717, 0.8714], ["O", "2a", 0, 0.018, 0.1858], ["O", "2a", 0, 0.4712, 0.8301], ["O", "2b", 0.5, 0.0195, 0.7263], ["O", "2b", 0.5, 0.4892, 0.3633], ["O", "4c", 0.2129, 0.4726, 0.6142], ["O", "4c", 0.2803, 0.0289, 0.9387]], "relaxed_in": "r²SCAN+U (U = 2.5 eV on Fe)", "starting_structure": "a calculated one from the Materials Project"}, "ground_state": {"method": "r²SCAN+U", "program": "dft", "energy_above_hull_meV_per_atom": 1, "magnetic_order": "antiferromagnetic"}, "notes_on_the_results": {"notes": ["The conductivity would be 9% higher without four-phonon scattering, and unchanged in the relaxation-time approximation.", "Our own correction for the longest sound waves, which phono3py's mesh samples poorly, gives 13% of the conductivity.", "The grains' walls are taken to scatter every phonon. The conductivity in grains includes 0.78 W/(m K) of tunnelling, which was calculated again with the walls' scattering added to the modes' widths. The values by axis within one grain include tunnelling.", "Tunnelling isn't calculated again for the mean values without four-phonon scattering and with one isotope of each element, but is held at 0.78 W/(m K).", "By the fitted force constants, the lowest optical mode at Γ is 85 cm⁻¹, moving the atoms mostly along a, with 42% of its kinetic energy on O (12% on O6 and 11% on O5), 27% on Mg (23% on Mg2), 20% on Si (10% on Si2) and 10% on Fe; and the lowest mode of the waves that double the cell, at q = (0, 0, 1/2), is 59 cm⁻¹, moving the atoms mostly along a, with 41% of its kinetic energy on O (11% on O6 and 11% on O5), 24% on Mg (17% on Mg2), 19% on Si and 16% on Fe. A mode can be low because its atoms are heavy, so these shares needn't show which atom is held most loosely.", "A separate calculation of its harmonic spectrum, by frozen waves, found no imaginary mode at its own wavevectors."]}, "run_times": {"this_property": ["Drawing of randomly displaced supercells: 5 s on 4 vCPUs (AMD EPYC).", "r²SCAN+U single point, 40 runs (spin-polarised): from 37 s (168 atoms, 1 k-point) to 6.7 min (280 atoms, 2 k-points) on 16 vCPUs (AMD EPYC), summing to 97 min.", "PBEsol+U single point, 3 runs (56 atoms, spin-polarised): from 26 s (16 k-points) to 97 s (60 k-points) on 4 vCPUs (Intel Xeon 6975P-C), summing to 2.8 min.", "PBEsol+U search for the lowest filling of the orbitals (56 atoms, 8 k-points, spin-polarised, light settings): 68 s on 16 vCPUs (AMD EPYC).", "PBEsol+U relaxation (56 atoms, 16 k-points, spin-polarised, 5 steps): 19 s on 16 vCPUs (AMD EPYC).", "PBEsol+U single point with band energies (56 atoms, 60 k-points, bands at 42 k-points, spin-polarised): 97 s on 16 vCPUs (AMD EPYC).", "PBEsol+U single point with band energies (56 atoms, 60 k-points, bands at 4 k-points, spin-polarised): 3.3 min on 4 vCPUs (Intel Xeon Platinum 8488C).", "PBEsol+U DFPT permittivity and Born charges with their ground state (56 atoms, 32 k-points, 32-point k-mesh for the field's response in a reduced basis, spin-polarised): 9.8 min on 32 vCPUs (AMD EPYC).", "phono3py and FourPhonon, phonon Boltzmann transport with three-phonon scattering and randomly sampled four-phonon processes, after a fit of force constants to given forces (28 atoms, 189 three-phonon q-points): 6.7 min on 16 vCPUs (AMD EPYC).", "Together these used 34 vCPU-hours."]}}